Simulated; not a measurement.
{"property": "binding energies and charge levels of a defect pair", "host": "rutile TiO₂", "formula": "TiO2", "space_group": "P4_2/mnm", "defect": "a vacancy of O next to a vacancy of O", "symbol": "v_O–v_O", "method": "The defects' values and the gaps are calculated by DFT, and not measured. The main ones are the hybrid HSE06's, with r²SCAN's beside them where those were obtained. The program is the DFT code (and for some runs version 0.2.0), a plane-wave PAW code, at 420 eV, with one mean-value k-point in each supercell. In every functional the cell is held at r²SCAN's lattice, and the host's sites and the distances between them are r²SCAN's. At each charge r²SCAN relaxed many starts in the small cell (sites, bonds made or broken, spins and random moves), and the best of those in the main cell. HSE06 then relaxed the best few at the charges that might be stable, with further starts where a carrier might settle on one atom. Charged cells have Kumagai and Oba's correction (Phys. Rev. B 89, 195205), by our own code, with the static permittivity. Band edges are the perfect crystal's in the same functional, a hybrid's from a coarse mesh plus r²SCAN's change to a fine one, and they aren't shifted to the measured gap. A hybrid's band edges have the atoms where its own relaxed perfect supercell has them. As a check of the size, r²SCAN's lowest structures were relaxed again in the large cell. There is no spin–orbit coupling, dispersion term or vibrational energy. Each run's spin is collinear and fixed. Open shells with no net spin were tried only on dangling bonds in a covalent crystal, or where some moments had turned over by themselves. Holes on separate anions were mostly tried only with parallel spins, so their net spin is undecided.", "known_error": "Against 60 measured levels of pairs, most of them in Si and none a deep one in an oxide, this method's HSE06 missed by 0.09 eV on average and by at most 0.42, so close levels or spins may be in the wrong order, and 14 of the 60 came out metastable or at or beyond a band's edge. Against 18 measured binding energies HSE06 missed by 0.21 eV on average and by at most 0.74, nearly always binding too strongly. Other functionals' values weren't checked against measurements. Levels in wide-gap oxides and nitrides are probably less sure, since they move with the share of exact exchange. The large cell moved about 95% of r²SCAN's levels and bindings by 0.09 eV or less, though it tends to move a layered host's further. Searching 61 defects again, with three times the random moves, found a lower state in HSE06 for 5 of them, by 0.2 to 0.5 eV, and at 7 of 183 stable charges.", "definitions": "The two parts are nearest neighbours of their kinds of site, and an interstitial lies beside its partner or on an atom beside it. A binding energy is the separate parts' energy less the pair's, so it's positive where they attract. At a fixed charge the parts share it in the cheapest way that their counted states allow, which may leave a hole (h⁺) or an electron (e⁻) to the crystal. At a given Fermi level each has its own stable charge, and electrons come and go at that level. A neutral defect is the lowest of its neutral state and its charged ones with their carriers given to the crystal, at the band's edge or self-trapped. Each charge has the lowest sites, shape and spin that were found for it, so a level may join states on unlike sites. Levels are thermodynamic. Stable charges, structures and unlabelled values are HSE06's. A level at or just beyond an edge is of a localised state, and may lie inside the real gap, above all where HSE06's is too narrow. Another functional's values are for the same charges, from its own valence band, and may lie outside its own gap. They're left out where no such state was obtained in it, or its lowest isn't counted. A state isn't counted if a carrier has over 30% of its weight spread on the far half of the atoms, so shallow, hydrogen-like levels are missing, and such a donor or acceptor shows as charged across the gap. Nor is one in which the host breaks down at an extreme charge, by joining its anions with more holes than the parts bring or by further atoms leaving their sites, though most that have a milder charge's shape do count, as do most pairs with v_O at +2. Such states weren't searched in full. A state's energy is its cell's less the perfect cell's, with its electrons exchanged at the valence band's top and no reservoir for its atoms. Its nearest atoms are in Å from its middle. An atom's moment is the spin in its share of the cell, which can be a neighbour's dangling bond's. A small v is a vacancy.", "notes_with_values_in_HSE06_unless_they_name_another_method": ["Some of these results are doubtful; see the notes after them."], "band_gap_eV": {"HSE06": 3.42, "r2SCAN": 2.22}, "binding_energies": {"at_fixed_charge": [{"reaction": "v_O(+2) + v_O(+2) → v_O–v_O(+4)", "binding_eV": {"HSE06": 0.2, "r2SCAN": 0.07, "r2SCAN_in_the_large_cell": -0.03}}, {"reaction": "v_O(0) + v_O(0) → v_O–v_O(0)", "binding_eV": {"HSE06": -0.08}}], "by_fermi_level_in_HSE06": [{"fermi_level": "the host's own trapped hole's", "reaction": "v_O(+2) + v_O(+2) → v_O–v_O(+4)", "binding_eV": {"HSE06": 0.2}}, {"fermi_level": "mid-gap", "reaction": "v_O(+2) + v_O(+2) → v_O–v_O(+4)", "binding_eV": {"HSE06": 0.2}}, {"fermi_level": "the host's own trapped electron's", "reaction": "v_O(0) + v_O(0) → v_O–v_O(0)", "binding_eV": {"HSE06": -0.08}}], "between_neutral_defects_in_HSE06": {"binding_eV": {"HSE06": -0.08}, "with_their_carriers_in_the_crystal": []}, "further_apart_in_r2SCAN": {"charge": 4, "about": "Some pairings beyond nearest neighbours, on the nearest pair's kinds of site, each relaxed once at its spin, with no search. A negative energy means that it's bound more strongly.", "pairings": [{"sites_apart_Å": 3.96, "energy_above_the_nearest_pair_eV": {"r2SCAN": 2.31}}, {"sites_apart_Å": 4.45, "energy_above_the_nearest_pair_eV": {"r2SCAN": 0.06}}, {"sites_apart_Å": 4.92, "energy_above_the_nearest_pair_eV": {"r2SCAN": 0.15}}]}}, "stable_charges_in_HSE06": [4, 0], "charge_transition_levels": [{"transition": "(+4/0)", "above_valence_band_eV": {"HSE06": 3.19}, "below_conduction_band_in_HSE06_eV": 0.24}], "levels_of_metastable_charges_between": [{"transition": "(+4/+3)", "above_valence_band_eV": {"HSE06": 3.27}, "below_conduction_band_in_HSE06_eV": 0.15}, {"transition": "(+3/+2)", "above_valence_band_eV": {"HSE06": 3.19}, "below_conduction_band_in_HSE06_eV": 0.24}, {"transition": "(+2/+1)", "above_valence_band_eV": {"HSE06": 3.22}, "below_conduction_band_in_HSE06_eV": 0.21}, {"transition": "(+1/0)", "above_valence_band_eV": {"HSE06": 3.07}, "below_conduction_band_in_HSE06_eV": 0.35}], "parts_alone": {"v_O": {"stable_charges_in_HSE06": [2, 1, 0], "charge_transition_levels": [{"transition": "(+2/+1)", "above_valence_band_eV": {"HSE06": 3.04}, "below_conduction_band_in_HSE06_eV": 0.38}, {"transition": "(+1/0)", "above_valence_band_eV": {"HSE06": 3.19}, "below_conduction_band_in_HSE06_eV": 0.23}]}}, "states": [{"method": "HSE06", "charge": 4, "stable_for_fermi_levels_eV": [0.0, 3.19], "net_spin_μB": 0, "structure": "One O lies between the sites, with 2 Ti at 1.75 to 1.90 Å. A 3-fold site of O is empty, 2.05 Å from the O. A 3-fold site of O is empty, 1.39 Å from the O. A 3-fold site of O is empty, 1.29 Å from the O.", "energy_eV": {"HSE06": 1126.189}, "of_which_Kumagai_Oba_correction_eV": -0.459, "nearest_atoms": ["O -0.18 -0.12 0.22", "Ti -0.68 -0.67 -1.37", "Ti -0.38 -0.38 2.10", "Ti 2.00 2.00 0.64", "Ti -2.88 2.06 0.41", "Ti 2.08 -2.91 0.41", "Ti 2.05 2.04 -2.72", "O 2.65 2.64 -1.05", "O 1.04 1.02 2.00", "O -3.49 0.91 -1.03", "O 0.94 -3.52 -1.03", "O 0.95 -3.55 1.84", "O -3.53 0.93 1.84", "O 2.72 -1.80 1.86", "O -1.78 2.70 1.86", "O 2.73 -1.80 -1.02", "O -1.77 -1.79 1.83", "O -1.79 2.72 -1.03"], "next_state_found": {"method": "HSE06", "higher_by_eV": {"HSE06": 0.62}, "net_spin_μB": 0, "structure": "A 3-fold site of O is empty. A 3-fold site of O is empty. The two empty sites are 2.95 Å apart."}}, {"method": "HSE06", "charge": 3, "stable_for_fermi_levels_eV": null, "net_spin_μB": 1, "structure": "One O lies between the sites, with 2 Ti at 1.75 to 1.91 Å. A 3-fold site of O is empty, 2.05 Å from the O. A 3-fold site of O is empty, 1.33 Å from the O. A 3-fold site of O is empty, 1.36 Å from the O. Its largest moments, in μB, are 0.77 on Ti.", "energy_eV": {"HSE06": 1129.459}, "of_which_Kumagai_Oba_correction_eV": -0.297}, {"method": "HSE06", "charge": 2, "stable_for_fermi_levels_eV": null, "net_spin_μB": 2, "structure": "One O lies between the sites, with 2 Ti at 1.75 to 1.91 Å. A 3-fold site of O is empty, 2.03 Å from the O. A 3-fold site of O is empty, 1.33 Å from the O. A 3-fold site of O is empty, 1.37 Å from the O. Its largest moments, in μB, are 0.77 on Ti and 0.73 on Ti.", "energy_eV": {"HSE06": 1132.647}, "of_which_Kumagai_Oba_correction_eV": -0.124}, {"method": "HSE06", "charge": 1, "stable_for_fermi_levels_eV": null, "net_spin_μB": 3, "structure": "One O lies between the sites, with 2 Ti at 1.76 to 1.92 Å. A 3-fold site of O is empty, 2.03 Å from the O. A 3-fold site of O is empty, 1.35 Å from the O. A 3-fold site of O is empty, 1.35 Å from the O. Its largest moments, in μB, are 0.77 on Ti, 0.73 on Ti and 0.71 on Ti.", "energy_eV": {"HSE06": 1135.865}, "of_which_Kumagai_Oba_correction_eV": -0.045}, {"method": "HSE06", "charge": 0, "stable_for_fermi_levels_eV": [3.19, 3.42], "net_spin_μB": 4, "structure": "One O lies between the sites, with 2 Ti at 1.75 to 1.91 Å. A 3-fold site of O is empty, 2.02 Å from the O. A 3-fold site of O is empty, 1.35 Å from the O. A 3-fold site of O is empty, 1.35 Å from the O. Its largest moments, in μB, are 0.77 on Ti, 0.74 on Ti, 0.73 on Ti and 0.69 on Ti.", "energy_eV": {"HSE06": 1138.937}, "of_which_Kumagai_Oba_correction_eV": 0, "nearest_atoms": ["O -0.14 -0.13 0.21", "Ti -0.67 -0.67 -1.37", "Ti -0.38 -0.37 2.09", "Ti 2.06 -2.90 0.41", "Ti -2.90 2.06 0.42", "Ti 2.03 2.05 -2.72", "Ti 1.99 2.02 0.66", "O 2.64 2.64 -1.04", "O 1.02 1.05 2.02", "O 2.71 -1.76 1.77", "O 0.90 -3.57 1.76", "O -3.52 0.92 -1.01", "O -1.77 -1.78 1.82", "O 0.92 -3.54 -1.05", "O -1.80 2.71 -1.02", "O -3.56 0.95 1.85", "O -1.80 2.72 1.86", "O 2.70 -1.80 -1.05", "O 0.46 3.21 -2.51", "O 3.18 0.53 0.48", "Ti 4.14 -0.40 -1.05", "Ti 1.87 -2.73 3.36", "Ti -0.43 -0.43 4.91", "Ti 1.87 1.87 -5.57"], "next_state_found": {"method": "HSE06", "higher_by_eV": {"HSE06": 0.04}, "net_spin_μB": 4, "structure": "One O lies between the sites, with 2 Ti at 1.77 to 1.96 Å. A 3-fold site of O is empty, 1.95 Å from the O. A 3-fold site of O is empty, 1.37 Å from the O. A 3-fold site of O is empty, 1.38 Å from the O. Its largest moments, in μB, are 0.81 on Ti, 0.77 on Ti, 0.72 on Ti and 0.70 on Ti."}}], "search": {"charges_tried": [-2, -1, 0, 1, 2, 3, 4], "r2SCAN_relaxations_in_the_small_cell": 297, "r2SCAN_relaxations_in_the_main_cell": 32, "HSE06_relaxations": 42}, "host_crystal": {"lattice": "relaxed in r²SCAN", "primitive_cell_Å": ["0.0000 0.0000 2.9535", "4.5969 0.0000 0.0000", "0.0000 4.5969 0.0000"], "atoms_Å": ["Ti 0.0000 0.0000 0.0000", "Ti 2.2985 2.2985 1.4767", "O 1.4004 1.4004 0.0000", "O 3.1965 3.1965 0.0000", "O 0.8980 3.6989 1.4767", "O 3.6989 0.8980 1.4767"], "static_permittivity_in_r2SCAN_xx_yy_zz": ["taken as 300, since a polar vibration is very soft", "taken as 300, since a polar vibration is very soft", "taken as 300, since a polar vibration is very soft"], "supercells": {"small": {"atoms": 78, "nearest_image_Å": 9.7}, "main": {"atoms": 144, "nearest_image_Å": 12.8, "matrix": [[3, 0, 2], [-3, 2, 0], [-3, 0, 2]], "k_point": [0.23, -0.23, 0.25]}, "large": {"atoms": 324, "nearest_image_Å": 16.4}}}, "notes_on_the_results": {"notes_with_values_in_HSE06_unless_they_name_another_method": ["This host has a very soft polar vibration, so its defects' energies depend more than most on the cell and the lattice.", "The perfect crystal may itself gain by joining two O atoms where the Fermi level is near the valence band, so values there may be those of a metastable host.", "v_O–v_O(+4) fits a point charge poorly, so its correction may be off by 0.2 eV, by a rough estimate.", "In HSE06 the host traps a hole by itself, 0.22 eV from the band's edge, so a further one that a defect holds no more than 0.05 eV deeper isn't counted.", "In HSE06 the host traps an electron by itself, 0.12 eV from the band's edge, so a further one that a defect holds no more than 0.05 eV deeper isn't counted."]}, "run_times": ["search of many r²SCAN relaxations, four at a time, in the small cell, 10 runs (76 to 77 atoms): 545 to 1,592 s each on 16 vCPUs (AMD EPYC).", "r²SCAN relaxation, in the main cell, 36 runs: 44 to 494 s each on 8 vCPUs (AMD EPYC, Intel Xeon).", "HSE06 band edges, in the primitive cell (6 atoms): 9 s on 32 vCPUs (AMD EPYC).", "r²SCAN band edges, in the primitive cell, 2 runs (6 atoms): 6 to 11 s each on 32 vCPUs (AMD EPYC).", "HSE06 relaxation, in the main cell, 43 runs: 6 to 37 s each on one H100.", "r²SCAN relaxation, in the large cell: 66 s on 32 vCPUs (AMD EPYC).", "r²SCAN relaxation, in the large cell: 7 s on one H100.", "HSE06 band edges, in the primitive cell (6 atoms): 14 s on 16 vCPUs (Intel Xeon)."]}